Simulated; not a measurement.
{"formula": "MgRuSn4", "space_group": "I4/mcm", "property": "shifts of the vibrations at Γ with pressure", "method": {"name": "harmonic modes at Γ, from force constants by perturbation theory in r²SCAN, in cells with 2% less and more volume, with the shape and atoms relaxed", "program": "The DFT code, with our own scripts for the modes and their slopes", "known_error": "In our only test on a metal, Sb, the slope was nearly twice the measured one, while in 14 insulators without moments, half of 62 measured slopes, all under 10 cm⁻¹ per GPa, were met within 0.4."}, "notes": ["A Grüneisen parameter is −d ln ν/d ln V, and a slope is that times the frequency over the bulk modulus, both at zero pressure and 0 K.", "In our tests, two codes' Grüneisen parameters differed by up to 0.15 for lines above 170 cm⁻¹, and mostly by up to 0.4 for those from 90 to 150, and none under 90 was compared. For a line near 90 cm⁻¹ that pressure softens fast, they were −5.9 and −4.4.", "In our tests on 20 non-magnetic metals in r²SCAN, 1.5 times the k-points along each axis changed the highest line's Grüneisen parameter by 3% or less in 18, and by 10 and 14% in the other two.", "The k-points can move a metal's low modes far: in our tests a denser mesh raised one by half in one metal, and made a large imaginary one real in another.", "The values leave out spin–orbit coupling."], "caution": "Some of these results are doubtful; see the notes after them.", "structure": {"cell": {"a": 6.779, "c": 11.301}, "sites": [["Mg", "4c", 0, 0, 0], ["Ru", "4a", 0, 0, 0.25], ["Sn", "16l", 0.1546, 0.6546, 0.1398]], "relaxed_in": "r²SCAN", "starting_structure": "a measured one from the Crystallography Open Database"}, "values": {"highest_mode_slope_cm-1_per_GPa": 6.1, "highest_mode_gruneisen_parameter": 1.81, "least_gruneisen_parameter_of_modes_from_50_cm-1": 1.1, "modes": [{"frequency_cm-1": 78, "symmetry": "Eg", "allowed_in": "Raman", "gruneisen_parameter": 1.2, "slope_cm-1_per_GPa": 1.1, "kinetic_energy_and_motion": "Sn 100%"}, {"frequency_cm-1": 84, "symmetry": "Eu", "allowed_in": "infrared", "gruneisen_parameter": 1.9, "slope_cm-1_per_GPa": 1.9, "kinetic_energy_and_motion": "Sn 92%"}, {"frequency_cm-1": 85, "symmetry": "B1u", "allowed_in": "neither Raman nor infrared", "gruneisen_parameter": 2.1, "slope_cm-1_per_GPa": 2.1, "kinetic_energy_and_motion": "Sn 100%"}, {"frequency_cm-1": 98, "symmetry": "Eu", "allowed_in": "infrared", "gruneisen_parameter": 2.0, "slope_cm-1_per_GPa": 2.3, "kinetic_energy_and_motion": "Sn 83%"}, {"frequency_cm-1": 111, "symmetry": "B2u", "allowed_in": "neither Raman nor infrared", "gruneisen_parameter": 2.0, "slope_cm-1_per_GPa": 2.6, "kinetic_energy_and_motion": "Sn 100%"}, {"frequency_cm-1": 112, "symmetry": "A2g", "allowed_in": "neither Raman nor infrared", "gruneisen_parameter": 1.3, "slope_cm-1_per_GPa": 1.8, "kinetic_energy_and_motion": "Sn 64%, Ru 36%"}, {"frequency_cm-1": 115, "symmetry": "Eg", "allowed_in": "Raman", "gruneisen_parameter": 1.6, "slope_cm-1_per_GPa": 2.2, "kinetic_energy_and_motion": "Sn 100%"}, {"frequency_cm-1": 119, "symmetry": "A2u", "allowed_in": "infrared", "gruneisen_parameter": 2.3, "slope_cm-1_per_GPa": 3.3, "kinetic_energy_and_motion": "Ru 50%, Sn 49%"}, {"frequency_cm-1": 122, "symmetry": "B1g", "allowed_in": "Raman", "gruneisen_parameter": 1.9, "slope_cm-1_per_GPa": 2.8, "kinetic_energy_and_motion": "Sn 100%"}, {"frequency_cm-1": 122, "symmetry": "B2g", "allowed_in": "Raman", "gruneisen_parameter": 2.2, "slope_cm-1_per_GPa": 3.2, "kinetic_energy_and_motion": "Sn 100%"}, {"frequency_cm-1": 134, "symmetry": "Eg", "allowed_in": "Raman", "gruneisen_parameter": 1.1, "slope_cm-1_per_GPa": 1.7, "kinetic_energy_and_motion": "Sn 81%, Ru 19%"}, {"frequency_cm-1": 137, "symmetry": "A2u", "allowed_in": "infrared", "gruneisen_parameter": 2.0, "slope_cm-1_per_GPa": 3.2, "kinetic_energy_and_motion": "Sn 69%, Ru 27%"}, {"frequency_cm-1": 139, "symmetry": "A1u", "allowed_in": "neither Raman nor infrared", "gruneisen_parameter": 1.5, "slope_cm-1_per_GPa": 2.5, "kinetic_energy_and_motion": "Sn 84%, Mg 16%"}, {"frequency_cm-1": 150, "symmetry": "A1g", "allowed_in": "Raman", "gruneisen_parameter": 1.5, "slope_cm-1_per_GPa": 2.7, "kinetic_energy_and_motion": "Sn 100%"}, {"frequency_cm-1": 154, "symmetry": "A2g", "allowed_in": "neither Raman nor infrared", "gruneisen_parameter": 2.5, "slope_cm-1_per_GPa": 4.5, "kinetic_energy_and_motion": "Ru 64%, Sn 36%"}, {"frequency_cm-1": 157, "symmetry": "Eu", "allowed_in": "infrared", "gruneisen_parameter": 2.3, "slope_cm-1_per_GPa": 4.3, "kinetic_energy_and_motion": "Ru 75%"}, {"frequency_cm-1": 161, "symmetry": "A1g", "allowed_in": "Raman", "gruneisen_parameter": 2.1, "slope_cm-1_per_GPa": 4.0, "kinetic_energy_and_motion": "Sn 100%"}, {"frequency_cm-1": 164, "symmetry": "B1u", "allowed_in": "neither Raman nor infrared", "gruneisen_parameter": 1.5, "slope_cm-1_per_GPa": 3.0, "kinetic_energy_and_motion": "Sn 100%"}, {"frequency_cm-1": 165, "symmetry": "B2g", "allowed_in": "Raman", "gruneisen_parameter": 1.8, "slope_cm-1_per_GPa": 3.5, "kinetic_energy_and_motion": "Sn 100%"}, {"frequency_cm-1": 169, "symmetry": "Eg", "allowed_in": "Raman", "gruneisen_parameter": 2.2, "slope_cm-1_per_GPa": 4.5, "kinetic_energy_and_motion": "Ru 81%, Sn 19%"}, {"frequency_cm-1": 226, "symmetry": "Eu", "allowed_in": "infrared", "gruneisen_parameter": 2.04, "slope_cm-1_per_GPa": 5.5, "kinetic_energy_and_motion": "Mg 78%, Sn 18%"}, {"frequency_cm-1": 236, "symmetry": "Eu", "allowed_in": "infrared", "gruneisen_parameter": 1.92, "slope_cm-1_per_GPa": 5.4, "kinetic_energy_and_motion": "Mg 85%, Sn 15%"}, {"frequency_cm-1": 263, "symmetry": "A2u", "allowed_in": "infrared", "gruneisen_parameter": 2.13, "slope_cm-1_per_GPa": 6.7, "kinetic_energy_and_motion": "Mg 91%"}, {"frequency_cm-1": 282, "symmetry": "A1u", "allowed_in": "neither Raman nor infrared", "gruneisen_parameter": 1.81, "slope_cm-1_per_GPa": 6.1, "kinetic_energy_and_motion": "Mg 84%, Sn 16%"}], "bulk_modulus_GPa": 84, "percent_change_of_axes_for_1_percent_of_volume": {"a": 0.34, "c": 0.33}}, "ground_state": {"method": "r²SCAN", "program": "dft", "energy_above_hull_meV_per_atom": 0, "magnetic_order": "none"}, "notes_on_the_results": {"notes": ["If it's really a metal, free electrons largely hide the infrared lines.", "A separate calculation of its harmonic spectrum, by frozen waves, found no imaginary mode at its own wavevectors."]}, "run_times": {"this_property": ["r²SCAN relaxation in a fixed cell, 7 runs (12 atoms, 432 k-points): from 11 s (1 step) to 17 s (3 steps) on 16 vCPUs (AMD EPYC), summing to 1.7 min.", "r²SCAN DFPT Γ-point phonons with their ground state, 3 runs (12 atoms, 432 k-points): 19 to 23 min each on 16 vCPUs (AMD EPYC), summing to 62 min.", "Together these used 17 vCPU-hours."]}}